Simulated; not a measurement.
{"material": "amorphous SiO₂/largely crystalline HfO₂ with an oxide layer of 50% Be and 50% Mg", "family": "dipole layers between amorphous silica and largely crystalline hafnia", "design": {"dopant": "Mg", "codopant": "Be", "share": 50}, "added_cations_1e14_per_cm2": {"Be": 3.63, "Mg": 3.63}, "method": "Learned potentials made this structure. NEP89 quenched the two films, and PET-MAD relaxed them, and then, with every mass set to 25 u, melted the middle of the stack at 5000 K, held it at 3200 K for 4.5 ps, cooled it to 1400 K in 9 ps and then to 100 K, and relaxed it. r²SCAN at 500 eV (PAW, Γ point, dipole correction) then relaxed it for up to 12 steps, towards 0.12 eV/Å. Atoms tagged 0 stayed where the potentials put them, and those tagged 2 moved as one body. The undoped stacks' and crystalline oxides' values were calculated beforehand in the DFT code, with the same PAW files. A threshold shift is the vacuum step of a blank, which is the same stack with a layer of HfO₂, less this stack's.", "check_against_measurements": "This method missed its check: for six elements, differences between mean shifts were 0.32 V off, where 0.25 was allowed and predicting no change gives 0.44. That supports a large change's direction, and not its size. The other quantities are unchecked. No measured shift was compared for Be.", "limits": "There is no silicon channel, gate metal or fixed charge, and the layer was put at the interface by hand. The potentials have no explicit long-range electrostatics. PET-MAD's energies favour large dipoles more than r²SCAN's do, so it probably exaggerates differences between layers. The slab's free faces can set its gap. The melt's height is fixed by an assumed volume for each oxide, which the added thickness mostly repeats.", "note": "This is one small glass. Its step scatters from glass to glass by 0.6 to 1.2 V, depending on the layer, so only the mean of many is a prediction. A state's shares are as the DFT code divides it among the atoms, and another division would give other shares.", "zero_of_the_shifts": "The blank only adds HfO₂ to HfO₂, which should shift nothing, yet its vacuum step lies 0.26 ± 0.05 V from that of the stack with no layer, for an unknown cause. So the zero of these shifts is unsure by about that much, and those from the blank were mostly more negative than the measured ones. This layer's mean shift is negative from the blank and positive from the stack with no layer, so the calculation doesn't show which way it moves a threshold.", "threshold_shift_of_all_cells_V": {"mean": -0.134, "standard_error": 0.073, "cells": 125, "mean_from_the_stack_with_no_layer": 0.137}, "r2SCAN": {"vacuum_step_hafnia_less_silica_eV": -0.646, "slab_gap_eV": 4.151, "highest_filled_state_shares": {"Si": 0.0, "O": 0.93, "Hf": 0.05, "Mg": 0.02, "Be": 0.01}, "lowest_empty_state_shares": {"Si": 0.19, "O": 0.58, "Hf": 0.18, "Mg": 0.03, "Be": 0.01}, "threshold_shift_V": -1.149, "largest_force_left_eV_per_angstrom": 0.113, "dopants": {"Be": {"effective_coordination_number": 3.08, "oxygen_bond_angstrom": 1.583, "share_of_its_oxygens_on_Si": 0.18, "share_of_its_oxygens_on_Hf": 0.82}, "Mg": {"effective_coordination_number": 3.88, "oxygen_bond_angstrom": 2.027, "share_of_its_oxygens_on_Si": 0.38, "share_of_its_oxygens_on_Hf": 0.69}}, "Si_O_Si_bridges": 45, "oxygens_on_one_Si": 6, "O_O_bonds": 0}, "structure_from_the_learned_potentials": {"cell_angstrom": [10.5, 10.5, 28.0], "elements": "Si O O Si O O Si O O O O O O O O O O O Si Si O Si O O O O Si Si O O Si O O Si Si O Si O Si Si O O O O Si Si O O O O O O O Si Si O O O Si Si Si O O Si O O O Si O O O Si O O O O Hf O O O O Hf O O O O Hf O O O O O O Hf O Hf O O Hf O O O O Hf Hf Hf Hf Hf O Hf Hf Hf Hf O Hf Hf Hf O Hf O O O O Hf O Hf O O O O O O O O O O Hf O O Hf O Hf O O O Mg Be O Be O O O Be Be O O Mg Mg Mg O", "tags": "0010011010001101100100001001101110110010011110000110110111001001011101011112112111121122221212222122122211212111212211221112211122121222112221121111111111111111", "positions_angstrom": [[9.808, 4.388, 6.292], [6.827, 3.411, 8.086], [8.246, 7.353, 14.1], [0.954, 9.727, 6.74], [6.502, 7.398, 5.744], [4.99, 6.635, 10.143], [3.002, 4.479, 9.401], [2.878, 5.903, 8.648], [8.247, 8.056, 10.048], [0.759, 0.532, 5.754], [5.803, 4.938, 6.296], [9.678, 7.114, 7.748], [5.355, 5.213, 12.681], [6.939, 10.371, 11.402], [9.866, 4.404, 7.907], [3.23, 8.328, 9.76], [10.366, 1.876, 12.817], [4.779, 7.23, 7.581], [6.358, 0.833, 6.728], [8.277, 9.549, 10.811], [8.28, 4.0, 5.898], [10.03, 7.358, 6.184], [0.396, 3.266, 5.799], [7.738, 0.859, 7.626], [6.17, 4.368, 10.462], [0.888, 8.255, 6.058], [6.811, 3.658, 6.49], [9.423, 7.781, 13.163], [2.173, 9.86, 11.513], [4.859, 0.7, 7.444], [0.125, 4.163, 9.302], [3.96, 8.277, 12.561], [4.394, 0.667, 11.86], [3.263, 0.778, 7.878], [5.808, 3.294, 9.318], [3.468, 4.742, 10.952], [3.914, 7.117, 8.924], [10.159, 9.804, 7.762], [5.94, 1.188, 11.485], [6.037, 6.415, 6.939], [4.265, 3.652, 8.905], [0.207, 5.626, 10.012], [5.94, 1.831, 9.998], [1.666, 3.692, 9.075], [5.007, 5.317, 11.076], [0.844, 1.93, 6.604], [7.196, 6.24, 8.098], [6.655, 10.052, 5.746], [10.175, 5.834, 5.618], [2.03, 2.051, 11.443], [9.829, 6.497, 12.26], [2.39, 1.992, 7.167], [1.788, 7.069, 11.593], [2.91, 0.763, 11.059], [7.415, 8.677, 6.141], [9.147, 9.174, 12.177], [10.14, 3.081, 10.422], [3.22, 0.845, 9.484], [9.21, 0.554, 8.273], [8.287, 7.394, 8.516], [0.581, 2.815, 11.779], [6.299, 2.237, 5.883], [8.869, 8.301, 5.496], [2.834, 8.325, 11.392], [10.222, 1.77, 7.804], [6.11, 4.006, 14.818], [6.215, 2.408, 12.57], [5.466, 3.628, 13.418], [7.6, 8.695, 7.783], [8.991, 0.166, 9.851], [2.43, 9.941, 7.408], [0.638, 5.894, 11.554], [4.644, 3.006, 17.237], [7.974, 8.282, 16.584], [6.103, 5.492, 18.78], [6.055, 9.12, 22.492], [6.047, 4.452, 16.8], [5.942, 8.043, 18.222], [2.556, 9.122, 22.494], [7.596, 0.27, 16.781], [9.636, 8.136, 18.417], [9.56, 9.678, 16.91], [0.982, 4.404, 12.212], [4.301, 6.717, 20.49], [2.864, 5.874, 14.16], [4.22, 5.586, 16.837], [4.3, 2.719, 22.066], [9.553, 6.681, 22.451], [0.803, 9.441, 20.681], [2.553, 3.867, 22.504], [5.872, 7.542, 15.327], [6.051, 1.426, 22.437], [7.689, 5.816, 16.589], [2.554, 0.056, 20.961], [0.795, 1.471, 20.481], [6.055, 0.057, 20.964], [4.299, 1.466, 20.48], [2.735, 8.101, 18.086], [9.554, 0.061, 20.967], [9.555, 9.124, 22.499], [9.548, 5.67, 18.767], [4.304, 9.439, 20.675], [7.804, 1.47, 20.485], [4.305, 7.973, 22.071], [0.708, 1.857, 18.384], [7.858, 1.556, 18.404], [0.801, 2.719, 22.071], [2.518, 4.214, 17.203], [6.048, 3.868, 22.494], [0.88, 7.054, 18.296], [7.892, 6.958, 18.29], [1.663, 7.255, 15.041], [7.806, 7.973, 22.071], [9.488, 0.236, 18.704], [6.051, 5.307, 20.97], [2.552, 5.308, 20.976], [4.311, 6.834, 18.402], [3.904, 3.19, 13.545], [0.804, 7.975, 22.076], [9.551, 1.428, 22.442], [3.004, 0.688, 14.922], [2.56, 2.762, 18.61], [2.49, 0.267, 18.72], [9.553, 5.311, 20.977], [7.806, 6.719, 20.489], [2.444, 9.886, 16.714], [1.262, 5.993, 16.583], [6.055, 0.709, 18.929], [7.804, 4.193, 20.684], [7.807, 9.442, 20.678], [2.502, 5.6, 18.873], [2.554, 6.68, 22.447], [6.189, 10.271, 14.691], [2.549, 1.426, 22.432], [0.802, 4.194, 20.689], [6.056, 6.677, 22.442], [6.054, 9.213, 16.471], [2.451, 3.443, 15.328], [4.299, 4.19, 20.679], [7.801, 2.721, 22.071], [9.551, 3.87, 22.503], [4.219, 1.43, 18.387], [0.785, 8.508, 16.537], [0.799, 6.722, 20.493], [7.502, 3.179, 17.303], [9.294, 4.165, 17.551], [7.632, 0.204, 15.132], [0.734, 0.543, 16.788], [2.92, 4.34, 14.176], [9.11, 10.358, 14.935], [4.426, 10.337, 17.052], [0.325, 8.264, 13.866], [7.484, 7.14, 15.438], [3.093, 2.182, 14.703], [0.613, 3.511, 17.203], [3.161, 8.518, 15.225], [10.221, 0.081, 13.416], [4.584, 6.914, 13.979], [4.262, 9.991, 13.893], [9.455, 2.716, 18.875]]}, "structure_after_r2SCAN": {"cell_angstrom": [10.5, 10.5, 28.0], "elements": "Si O O Si O O Si O O O O O O O O O O O Si Si O Si O O O O Si Si O O Si O O Si Si O Si O Si Si O O O O Si Si O O O O O O O Si Si O O O Si Si Si O O Si O O O Si O O O Si O O O O Hf O O O O Hf O O O O Hf O O O O O O Hf O Hf O O Hf O O O O Hf Hf Hf Hf Hf O Hf Hf Hf Hf O Hf Hf Hf O Hf O O O O Hf O Hf O O O O O O O O O O Hf O O Hf O Hf O O O Mg Be O Be O O O Be Be O O Mg Mg Mg O", "tags": "0010011010001101100100001001101110110010011110000110110111001001011101011112112111121122221212222122122211212111212211221112211122121222112221121111111111111111", "positions_angstrom": [[9.808, 4.388, 6.292], [6.827, 3.411, 8.086], [8.157, 7.437, 14.056], [0.954, 9.727, 6.74], [6.502, 7.398, 5.744], [4.986, 6.672, 10.136], [2.995, 4.479, 9.391], [2.878, 5.903, 8.648], [8.198, 8.06, 10.033], [0.759, 0.532, 5.754], [5.803, 4.938, 6.296], [9.678, 7.114, 7.748], [5.298, 5.266, 12.65], [6.827, 10.372, 11.331], [9.866, 4.404, 7.907], [3.195, 8.343, 9.697], [10.289, 1.901, 12.785], [4.779, 7.23, 7.581], [6.358, 0.833, 6.728], [8.18, 9.57, 10.768], [8.28, 4.0, 5.898], [10.03, 7.358, 6.184], [0.396, 3.266, 5.799], [7.738, 0.859, 7.626], [6.165, 4.402, 10.442], [0.888, 8.255, 6.058], [6.811, 3.658, 6.49], [9.316, 7.871, 13.108], [2.055, 9.893, 11.405], [4.859, 0.7, 7.444], [0.095, 4.183, 9.311], [3.843, 8.342, 12.466], [4.29, 0.692, 11.821], [3.263, 0.778, 7.878], [5.805, 3.307, 9.32], [3.459, 4.764, 10.93], [3.914, 7.117, 8.924], [10.159, 9.804, 7.762], [5.845, 1.197, 11.47], [6.037, 6.415, 6.939], [4.265, 3.652, 8.905], [0.093, 5.645, 10.013], [5.89, 1.843, 9.986], [1.638, 3.723, 9.084], [4.994, 5.346, 11.051], [0.844, 1.93, 6.604], [7.196, 6.24, 8.098], [6.655, 10.052, 5.746], [10.175, 5.834, 5.618], [1.952, 2.086, 11.395], [9.783, 6.538, 12.295], [2.39, 1.992, 7.167], [1.691, 7.113, 11.486], [2.819, 0.794, 11.022], [7.415, 8.677, 6.141], [9.038, 9.222, 12.117], [10.084, 3.089, 10.396], [3.194, 0.88, 9.466], [9.21, 0.554, 8.273], [8.287, 7.394, 8.516], [0.509, 2.839, 11.76], [6.299, 2.237, 5.883], [8.869, 8.301, 5.496], [2.73, 8.367, 11.301], [10.222, 1.77, 7.804], [5.954, 4.032, 14.752], [6.095, 2.434, 12.536], [5.328, 3.67, 13.354], [7.6, 8.695, 7.783], [8.946, 0.172, 9.835], [2.43, 9.941, 7.408], [0.56, 5.93, 11.54], [4.353, 3.202, 17.07], [7.699, 8.482, 16.458], [5.783, 5.682, 18.6], [5.752, 9.314, 22.292], [5.76, 4.639, 16.675], [5.637, 8.23, 18.028], [2.254, 9.317, 22.294], [7.343, 0.486, 16.569], [9.366, 8.314, 18.249], [9.31, 9.841, 16.737], [0.926, 4.43, 12.177], [3.999, 6.912, 20.289], [2.667, 5.991, 13.989], [3.938, 5.791, 16.61], [3.997, 2.914, 21.865], [9.25, 6.875, 22.25], [0.501, 9.636, 20.48], [2.251, 4.062, 22.303], [5.678, 7.751, 15.149], [5.748, 1.621, 22.236], [7.39, 6.018, 16.432], [2.251, 0.251, 20.76], [0.493, 1.666, 20.28], [5.753, 0.252, 20.763], [3.997, 1.661, 20.28], [2.446, 8.278, 17.912], [9.252, 0.256, 20.766], [9.252, 9.319, 22.298], [9.261, 5.847, 18.571], [4.002, 9.634, 20.474], [7.501, 1.665, 20.284], [4.002, 8.168, 21.87], [0.425, 2.027, 18.182], [7.582, 1.735, 18.221], [0.498, 2.914, 21.87], [2.229, 4.37, 16.999], [5.746, 4.062, 22.293], [0.59, 7.218, 18.116], [7.611, 7.154, 18.125], [1.499, 7.377, 14.912], [7.504, 8.168, 21.871], [9.206, 0.414, 18.511], [5.749, 5.502, 20.769], [2.249, 5.503, 20.776], [4.012, 7.015, 18.209], [3.75, 3.286, 13.422], [0.501, 8.17, 21.875], [9.249, 1.623, 22.241], [2.715, 0.803, 14.692], [2.27, 2.929, 18.41], [2.201, 0.445, 18.512], [9.251, 5.505, 20.777], [7.504, 6.914, 20.288], [2.169, 10.051, 16.544], [0.998, 6.139, 16.407], [5.769, 0.864, 18.716], [7.502, 4.388, 20.483], [7.505, 9.637, 20.478], [2.218, 5.769, 18.671], [2.251, 6.875, 22.246], [5.953, 10.439, 14.499], [2.247, 1.62, 22.231], [0.5, 4.389, 20.488], [5.754, 6.872, 22.241], [5.81, 9.428, 16.317], [2.201, 3.565, 15.125], [3.996, 4.385, 20.478], [7.499, 2.916, 21.87], [9.248, 4.065, 22.302], [3.938, 1.612, 18.194], [0.522, 8.656, 16.357], [0.497, 6.916, 20.292], [7.2, 3.397, 17.222], [9.02, 4.337, 17.364], [7.401, 0.353, 14.94], [0.458, 0.705, 16.576], [2.711, 4.453, 13.984], [8.856, 10.429, 14.754], [4.144, 10.539, 16.842], [0.225, 8.453, 13.729], [7.252, 7.316, 15.322], [2.843, 2.299, 14.506], [0.336, 3.674, 16.996], [2.97, 8.646, 15.108], [10.169, 0.106, 13.398], [4.4, 7.013, 13.893], [4.049, 10.08, 13.782], [9.186, 2.887, 18.683]]}, "run_times": ["melt and quench of 2 cells with the learned potential PET-MAD, 64 runs (160 atoms): 2,148 to 7,943 s each on 4 vCPUs (AMD EPYC, Intel Xeon).", "r²SCAN relaxation, 126 runs (160 atoms): 101 to 791 s each on 16 vCPUs (AMD EPYC, Intel Xeon).", "HSE06 single point, 4 runs (160 atoms): 426 to 880 s each on 16 vCPUs (AMD EPYC, Intel Xeon)."]}